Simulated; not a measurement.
{"material": "amorphous Al₇₈Ti₂₂ oxide", "nominal_atomic_percent": {"Al": 29.89, "O": 61.69, "Ti": 8.43}, "how_its_cells_were_made": "The learned potential PET-MAD-S 1.6 cooled 6 melts of about 100 atoms (starting temperature 2800 to 3800 K) at 62 to 84 K/ps, with its pressure corrected to DFT's, to 45% of their starting temperature, and then to 300 K in a few ps. VASP, in r²SCAN+rVV10 without spin, then relaxed each glass's atoms and volume at 0 K. Springs kept the hot anions from pairing. So fast a quench leaves more disorder than a real glass has, and the composition may really crystallise or unmix.", "cell": "Number 2 of 6. One cell's values scatter about the glass's.", "atoms_in_the_cell": {"Al": 30, "O": 63, "Ti": 9}, "structure": {"method": "A learned potential's quench, last relaxed in r²SCAN+rVV10 by our DFT code.", "cubic_cell_side_angstrom": 10.357, "positions_angstrom": {"Al": [[3.68, 7.06, 1.29], [1.16, 7.52, 4.49], [7.69, 8.7, 7.74], [0.67, 8.51, 1.34], [3.74, 5.96, 4.31], [10.19, 2.83, 2.65], [1.88, 3.26, 5.42], [6.27, 6.96, 2.55], [0.65, 0.76, 9.41], [9.01, 5.66, 4.16], [3.14, 1.31, 7.88], [8.29, 4.65, 1.46], [0.38, 4.45, 8.17], [3.22, 8.86, 5.8], [8.36, 9.78, 0.19], [6.69, 3.3, 5.0], [4.83, 9.59, 3.13], [7.35, 8.03, 4.74], [5.07, 9.76, 7.74], [7.22, 4.17, 8.06], [9.54, 6.81, 9.65], [5.59, 8.79, 10.29], [6.64, 6.28, 10.21], [7.92, 0.48, 5.82], [9.52, 3.3, 5.87], [6.09, 1.55, 9.73], [8.93, 2.17, 8.5], [1.63, 3.04, 10.24], [7.04, 1.85, 2.66], [4.34, 3.88, 6.41]], "O": [[6.7, 10.15, 6.92], [4.97, 2.57, 5.23], [0.25, 3.21, 4.34], [4.73, 6.74, 10.2], [4.68, 3.97, 10.04], [2.69, 5.66, 0.75], [4.61, 9.0, 1.47], [8.26, 4.29, 5.03], [2.86, 0.64, 2.08], [6.56, 5.25, 1.46], [0.79, 8.88, 3.18], [0.14, 2.71, 9.27], [0.15, 0.47, 4.74], [8.93, 3.94, 7.71], [1.39, 8.83, 5.89], [5.44, 0.87, 3.14], [8.41, 5.56, 10.31], [6.13, 8.37, 8.61], [0.71, 3.85, 6.58], [9.22, 0.63, 9.49], [0.24, 1.09, 2.43], [4.86, 1.24, 8.54], [8.24, 9.53, 4.52], [7.97, 0.45, 2.07], [8.63, 8.31, 9.32], [2.42, 8.24, 1.27], [3.4, 9.68, 4.17], [1.72, 6.17, 3.18], [7.27, 7.49, 6.41], [2.38, 1.49, 9.82], [0.24, 6.9, 0.74], [1.27, 0.66, 7.75], [1.09, 9.74, 0.06], [0.97, 3.58, 1.43], [6.74, 7.71, 0.95], [6.59, 5.73, 8.53], [6.2, 3.86, 6.69], [0.12, 6.12, 8.44], [5.93, 8.38, 3.71], [3.18, 4.43, 4.99], [9.1, 9.47, 6.92], [9.59, 5.16, 2.54], [2.02, 4.32, 9.11], [4.57, 8.15, 6.75], [4.54, 6.34, 2.69], [8.49, 2.98, 2.03], [4.12, 5.34, 7.6], [2.47, 1.83, 4.43], [7.55, 1.75, 4.58], [3.6, 10.31, 6.82], [6.67, 10.28, 10.18], [3.02, 2.79, 6.94], [4.03, 9.45, 9.47], [6.03, 2.24, 1.03], [7.64, 6.65, 3.64], [6.11, 3.4, 3.23], [9.34, 9.02, 1.48], [9.06, 1.68, 6.71], [10.05, 6.75, 4.93], [7.29, 2.65, 9.03], [3.68, 3.34, 2.32], [5.26, 5.93, 5.31], [2.87, 7.29, 4.97]], "Ti": [[1.8, 0.3, 3.55], [5.21, 3.8, 1.52], [9.33, 10.12, 3.05], [2.96, 9.93, 0.51], [4.2, 2.15, 3.67], [3.64, 5.24, 9.38], [5.56, 6.65, 6.94], [0.29, 10.15, 6.43], [1.07, 5.52, 1.72]]}}, "density": {"method": "The volume that VASP's r²SCAN+rVV10 gave after the learned potential's quench.", "known_error": "It was 4% from the measured density (root mean square) in 45 oxide glasses and dense films.", "g_per_cm3": 3.36}, "thermal_conductivity": {"method": "Calculated by the harmonic theory of Allen and Feldman, in r²SCAN+rVV10 without spin, by our plane-wave PAW DFT code. That relaxed the cell's atoms again at its volume, to 0.003 eV/Å, and found its force constants by perturbation theory, at 500 eV and Γ. They were interpolated to 4×4×4 wavevectors, with the long-ranged forces of the Born charges. A mode's diffusivity sums its couplings to the others by the heat flux, and we gave that sum's delta function a Gaussian's standard deviation of 1.4 meV, which is four spacings of the lower half of the modes. The modes have Bose–Einstein statistics, and the structure is frozen at every temperature. Anharmonicity, the long free paths of sound waves, any electrons' heat and a film's interfaces are left out.", "known_error": "It usually reads low, and it failed its check on films. For about 55 bulk oxide glasses at room temperature, it gave a median 0.8 of the measured value, and 0.65 to 1.1 for eight in ten. About a quarter of those were measured as diffusivities, which we multiplied by our own heat capacities. For 19 oxide and nitride films the median was 0.8 too, but that range was 0.5 to 1.6, and it predicted the changes between one laboratory's films no better than assuming none. In–Zn and In–Ga–Zn oxides read 0.45 to 0.75, and no oxide of Hf or Zr could be checked. Other temperatures are nearly unchecked, and the cold values can be much lower still, as Si₃N₄'s was at 100 K.", "at_300_k_w_per_m_k": 1.43, "along_x_y_and_z_at_300_k_w_per_m_k": [1.54, 1.33, 1.42], "by_temperature_w_per_m_k": {"100 K": 0.555, "150 K": 0.873, "200 K": 1.12, "250 K": 1.3, "300 K": 1.43, "400 K": 1.6, "500 K": 1.7, "600 K": 1.76}}, "dielectric_response": {"method": "Perturbation theory in r²SCAN+rVV10 by our DFT code, on a shifted 2×2×2 mesh, with the ions' part from the harmonic modes at Γ. One soft mode can dominate that part in a cell.", "known_error": "These weren't themselves checked against measurements. In 356 oxide cells both constants were a median 2% above those of a method in VASP, whose static constant erred by about 25% against measured oxides. That one was 1.6 to 1.8 times too high for five of nine films with much La or Zr, and only 0.4 to 0.6 of the four highest measured constants, those of Nb₂O₅, SrTa₂O₆, LaLuO₃ and a bismuth borate.", "electronic_dielectric_constant": 3.41, "static_dielectric_constant": 14.0, "mean_born_charges_e": {"Al": 2.94, "O": -2.01, "Ti": 4.25}}, "run_times": ["r²SCAN+rVV10 relaxation, perturbation theory with a field and Allen–Feldman sums in our DFT code (102 atoms): 339 s on 16 vCPUs (AMD EPYC)."]}